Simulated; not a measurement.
{"formula": "BaFeF5", "space_group": "C2/c", "property": "altermagnetism and spin splitting", "method": {"name": "r²SCAN+U (U = 2.5 eV on Fe)", "program": "dft", "known_error": "Its classing of a given order agreed with a second analysis for all 137 antiferromagnets in our tests, so it is as sure as the calculated order and structure."}, "notes": ["The remaining notes are on the crystal's structure and ground state.", "In our tests on five chlorides and bromides, the gap in r²SCAN with a U was up to 1.5 eV too narrow. We have tested no fluoride, whose gap may be several eV too narrow.", "r²SCAN+U can choose the wrong magnetic order, or give one to a crystal that really has none."], "structure": {"cell": {"a": 7.471, "b": 7.443, "c": 7.622, "beta": 93.32}, "sites": [["Ba", "4e", 0, 0.4575, 0.25], ["Fe", "4a", 0, 0, 0], ["F", "4e", 0, 0.0834, 0.25], ["F", "8f", 0.0573, 0.2423, 0.5641], ["F", "8f", 0.2514, 0.0515, 0.9976]], "relaxed_in": "r²SCAN+U (U = 2.5 eV on Fe)", "starting_structure": "a calculated one from the Alexandria database"}, "values": {"is_altermagnet": false, "largest_spin_moment_within_a_sphere_μB": 4.06, "best_other_order_less_best_altermagnet_meV_per_magnetic_atom": -0.5}, "ground_state": {"method": "r²SCAN+U", "program": "dft", "energy_above_hull_meV_per_atom": 36, "magnetic_order": "antiferromagnetic"}, "notes_on_the_results": {"notes": ["In the calculated order, spins are opposed in all of the Fe–Fe pairs at 3.81 Å and in all at 5.27 Å. The real crystal's pattern can be another.", "It isn't an altermagnet, since a translation takes one spin's atoms to the other's, which makes the two spins' bands the same at every k-point. Of the orders that were searched, the best altermagnet lies 0.5 meV per Fe higher. That compares the best order of each sort on the structure and k-points of the search's rougher runs, and so leaves out what each gains by relaxing.", "The remaining notes are on the crystal's structure and ground state.", "The crystal lies 36 meV per atom above another structure of this formula, a measured one (COD 1000122) in space group P2_1/c."]}}